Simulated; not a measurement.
{"formula": "Tl2SiSeS2", "space_group": "P-1", "property": "spin–orbit splittings at the band edges", "method": {"name": "r²SCAN with spin–orbit coupling", "program": "dft", "known_error": "In our tests on 11 semiconductors with no atom heavier than tellurium, r²SCAN's split-off energies were typically 5% under the measured ones (in Carrier and Wei, arXiv:cond-mat/0403409), while its gaps are usually too narrow, and its spin splittings have had only one test against measurement (Sakano et al., arXiv:1205.3005)."}, "notes": ["The bands, and so the gap, were made self-consistent with spin–orbit coupling, with no atom moved.", "The crystal has an inversion, which with time reversal keeps every level twofold, so no band's spins are split.", "Coordinates of k are in the reciprocal axes of the conventional cell.", "The remaining notes are on the crystal's structure and ground state.", "The gap in r²SCAN+rVV10 is typically 20 to 30% too narrow, by our tests.", "With spin–orbit coupling a gap in r²SCAN+rVV10 is usually too narrow, so it needn't be nearer the real one than the gap without."], "values": {"r²SCAN_gap_without_the_coupling_eV": 2.05, "r²SCAN_gap_with_the_coupling_eV": 1.93, "valence_top_at": "near k = (0.49, 0.43, 0.08)", "conduction_bottom_at": "near k = (−0.1, 0.19, 0.33)", "valence_spin_splitting_meV": 0, "valence_spin_splitting_coefficient_α_eV_Å": 0, "conduction_spin_splitting_meV": 0, "conduction_spin_splitting_coefficient_α_eV_Å": 0}, "structure": {"cell": {"a": 6.752, "b": 6.597, "c": 8.323, "alpha": 90.84, "beta": 68.14, "gamma": 70.5}, "sites": [["Tl", "2i", 0.1197, 0.0547, 0.1588], ["Tl", "2i", 0.2509, 0.2958, 0.6129], ["Si", "2i", 0.4307, 0.4511, 0.178], ["Se", "2i", 0.2445, 0.7075, 0.4157], ["S", "2i", 0.2543, 0.5153, 0.0004], ["S", "2i", 0.5039, 0.8682, 0.7722]], "relaxed_in": "r²SCAN+rVV10", "starting_structure": "a calculated one from the Open Quantum Materials Database"}, "ground_state": {"method": "r²SCAN+rVV10", "program": "dft", "energy_above_hull_meV_per_atom": 0, "magnetic_order": "none"}, "notes_on_the_results": {"notes": ["Without the coupling, neither edge is a threefold level that lies clear of the other bands, so no split-off energy is given."]}, "run_times": {"this_property": ["r²SCAN single point (12 atoms, 36 k-points): 12 s on 4 vCPUs (Intel Xeon).", "r²SCAN single point (12 atoms, 120 k-points): 9 s on 16 vCPUs (Intel Xeon).", "r²SCAN single point with band energies, 2 runs (12 atoms, 36 k-points): 7 s (bands at 53 k-points) and 17 s (bands at 125 k-points) on 16 vCPUs (Intel Xeon).", "r²SCAN single point with band energies (12 atoms, 36 k-points, bands at 30 k-points): 20 s on 4 vCPUs (Intel Xeon).", "r²SCAN+SOC single point with band energies (12 atoms, 36 k-points, with a search for the band edges over many further k-points): 15 s on 16 vCPUs (Intel Xeon).", "Together these used 15 vCPU-minutes."]}}